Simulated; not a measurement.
{"formula": "RbSn2BrCl4", "space_group": "I4/mcm", "property": "electric field gradients and quadrupole couplings", "method": {"name": "r²SCAN+rVV10", "program": "dft", "known_error": "In our tests on 74 crystals, 83 quadrupole couplings of various elements lay typically 10% from the measured ones, and within 25% four times in five, though small ones can be far off."}, "notes": ["The gradients are for atoms at rest. Vzz is the tensor's principal value of largest size. A coupling is the size of eQVzz/h, for the isotope's tabulated quadrupole moment Q (Stone, IAEA, INDC(NDS)-0833, 2021).", "Spin–orbit coupling is left out, which can move the gradients at and beside Sn. In our tests it moved some heavy elements' by next to nothing, and Bi's in Bi₂Se₃ by over half.", "The remaining notes are on the crystal's structure and ground state.", "The gap of a halide in r²SCAN+rVV10 is typically 25 to 35% too narrow, by our tests."], "caution": "Some of these results are doubtful; see the notes after them.", "structure": {"cell": {"a": 8.198, "c": 14.1}, "sites": [["Rb", "4a", 0, 0, 0.25], ["Sn", "8h", 0.1769, 0.6769, 0], ["Br", "4c", 0, 0, 0], ["Cl", "16l", 0.1701, 0.6701, 0.3671]], "relaxed_in": "r²SCAN+rVV10", "starting_structure": "a calculated one, made by putting other elements into a structure from the Materials Project or the Crystallography Open Database and relaxing it with the learned potential PET-OMat"}, "values": {"sites": {"Rb": {"Vzz_1e21_V_per_m2": 0.32, "asymmetry": 0.0, "isotope": "87Rb", "quadrupole_coupling_size_MHz": 1.04, "highest_NQR_line_MHz": 0.519}, "Sn": {"Vzz_1e21_V_per_m2": 12.9, "asymmetry": 0.95}, "Br": {"Vzz_1e21_V_per_m2": -20.8, "asymmetry": 0.0, "isotope": "79Br", "quadrupole_coupling_size_MHz": 155, "highest_NQR_line_MHz": 77.7}, "Cl": {"Vzz_1e21_V_per_m2": 9.09, "asymmetry": 0.04, "Vzz_axis": "towards a neighbouring Sn", "isotope": "35Cl", "quadrupole_coupling_size_MHz": 18.0, "highest_NQR_line_MHz": 8.98}}}, "ground_state": {"method": "r²SCAN+rVV10", "program": "dft", "energy_above_hull_meV_per_atom": 14, "magnetic_order": "none"}, "notes_on_the_results": {"notes": ["Among the atoms of Cl, Vzz lies along 4 different directions.", "By Löwdin's projections, Cl's p orbital along the axis of Vzz holds 1.71 electrons, and the two across it 1.90 each on average. These counts move charge from anions to cations, so they compare only between sites with like neighbours, and to about 0.03 electron. In our tests an imbalance of under 0.2 electron followed the gradient poorly.", "Where the asymmetry is near 1, Vzz's sign and axis say little."]}, "run_times": {"this_property": ["r²SCAN+rVV10 single point with electric field gradients (16 atoms, 5×5×5 k-mesh): 37 s on 4 vCPUs (Intel Xeon).", "r²SCAN+rVV10 single point (16 atoms, 5×5×5 k-mesh): 76 s on 4 vCPUs (Intel Xeon).", "Together these used 7.5 vCPU-minutes."]}}